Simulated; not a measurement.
{"formula": "Na8GeO6", "space_group": "P6_3cm", "property": "spin–orbit splittings at the band edges", "method": {"name": "r²SCAN with spin–orbit coupling", "program": "dft", "known_error": "In our tests on 11 semiconductors with no atom heavier than tellurium, r²SCAN's split-off energies were typically 5% under the measured ones (in Carrier and Wei, arXiv:cond-mat/0403409), while its gaps are usually too narrow, and its spin splittings have had only one test against measurement (Sakano et al., arXiv:1205.3005)."}, "notes": ["The bands, and so the gap, were made self-consistent with spin–orbit coupling, with no atom moved.", "The remaining notes are on the crystal's structure and ground state.", "The gap in r²SCAN is typically 20 to 30% too narrow, by our tests."], "structure": {"cell": {"a": 6.259, "c": 12.521}, "sites": [["Na", "4b", "1/3", "2/3", 0], ["Na", "6c", 0.2946, 0, 0.1425], ["Na", "6c", 0.3942, 0, 0.7884], ["Ge", "2a", 0, 0, 0.4151], ["O", "2a", 0, 0, 0.2709], ["O", "4b", "1/3", "2/3", 0.1902], ["O", "6c", 0.2686, 0, 0.9595]], "relaxed_in": "r²SCAN", "starting_structure": "a calculated one from the Open Quantum Materials Database"}, "values": {"r²SCAN_gap_without_the_coupling_eV": 2.16, "r²SCAN_gap_with_the_coupling_eV": 2.16, "valence_top_at": "K", "conduction_bottom_at": "Γ", "valence_spin_splitting_meV": 0, "conduction_spin_splitting_meV": 0, "conduction_spin_splitting_coefficient_α_eV_Å": "under 0.05"}, "ground_state": {"method": "r²SCAN", "program": "dft", "energy_above_hull_meV_per_atom": 26, "magnetic_order": "none"}, "notes_on_the_results": {"notes": ["Without the coupling, neither edge is a threefold level that lies clear of the other bands, so no split-off energy is given.", "Spins at the valence edge: the band's two branches lie within 1 meV of each other. The edge is a valley away from the k-points at which time reversal makes them meet, so it has no linear coefficient.", "Spins at the conduction edge: the band's two branches lie within 1 meV of each other. Near Γ they have no splitting that is linear in k, or one with a coefficient under 0.05 eV Å."]}, "run_times": {"this_property": ["r²SCAN+SOC single point with band energies (30 atoms, 32 k-points, with a search for the band edges over many further k-points): 70 s on 16 vCPUs (Intel Xeon)."]}}